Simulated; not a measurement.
{"step": "Ru(acac)2(CO)2* → Ru(CH3C(O)CHC(CH2)O)(acac)(CO)2* + H*", "abbreviations": {"acac": "acetylacetonate, C5H7O2"}, "face": "RuAl(110)", "about": "Part of a network of reactions for the thermal atomic layer deposition of RuAl on itself. The slab was cut from the crystal at rev-vdW-DF2's lattice (a = 2.993 Å), and is 6.3 Å thick, with its lowest 50% of atoms held and Al and Ru outermost. In rev-vdW-DF2 its surface energy is 42% above that of the lowest face that was tried, (100), at chemical potentials midway between those of the film's equilibria with its two neighbouring solids. In rev-vdW-DF2's tests of this slab with Cl, CO and an adatom, a finer k-mesh than the energies' moved an energy of adsorption by up to 0.007 eV (0.4%), a wider cell (where the site was the same) by 0.01 eV (0.6%), and more held layers by 0.05 eV (2.7%), where the percentages are of those energies' mean size. The clean slab has no moment in rev-vdW-DF2, but r²SCAN+rVV10 has a magnetic state that is 1 meV an atom lower, which isn't used.", "method": "Plane-wave PAW DFT in our DFT code. rev-vdW-DF2 made the structures and vibrations, from starts that learned potentials proposed, and r²SCAN+rVV10, optB88-vdW and RPBE are single points on those structures. optB88-vdW is close kin to rev-vdW-DF2, so their agreement shows little, and RPBE has no dispersion, so it binds large fragments too weakly. A star marks what is adsorbed. Each fragment is alone in its cell on a clean face, where a film that grows is crowded and rough. Energies are electronic, with no zero-point energy unless they say so. The slab is Al56Ru56, with its lowest 56 atoms held, in a cell of 1.77 nm² by 27.5 Å, with a dipole correction. Its k-mesh is 2×2 shifted for structures and 3×3 shifted for energies, which are extrapolated from a Gaussian smearing of 0.2 eV. Each energy had a search for lower electronic states. rev-vdW-DF2's also tested for a magnet, and the other methods have spin only where it found one. Wavenumbers are with the slab held still, so by the reduced mass the stretch of a bond to one of its atoms is too low, by up to about half where that atom is much the lighter. Reactants and products are each at their lowest found, and apart, from runs that aren't among those timed here. For a metal complex that any cycle doses, a whole silane, H2, O2, O3 and N2O, that is only among the forms in which it lands from the gas. Free molecules and solids were relaxed in rev-vdW-DF2 too, in cells and meshes of their own, and each method has one cutoff for them and the slab. Atoms count as bonded within 1.22 times the sum of their covalent radii plus 0.1 Å, and hollows of different stacking aren't told apart.", "search": "The learned potential PET-MAD began 18 scans and 40 guesses with the bonds half made, and refined the lowest, which it also tried at 24 other places. Another learned potential climbed from 32 copies of the lowest tops. DFT tried 4 of the lowest paths, and a lower one may exist. Moves between sites and conformers are taken to be faster than the step. One calculator jumped between all these structures, which is the likely cause of any warning on its trajectory's energy.", "known_errors": ["Against 15 barriers of small molecules on Ru, Rh, Ir and NiAl, derived from measurements (three are those of functionals that match molecular beams, one of them RPBE), the mean absolute error was 0.41 eV (46% of the mean size) in rev-vdW-DF2, 0.50 (55%) in r²SCAN+rVV10, 0.35 (39%) in optB88-vdW and 0.16 (18%) in RPBE. On average rev-vdW-DF2 put the 7 from the gas 0.56 eV (77%) too low, the 5 splittings on the surface 0.29 eV (31%) too low and the 3 recombinations 0.28 eV (22%) too high. In rev-vdW-DF2, 29 differences between them of over 0.2 eV (0.87 on average) were 58% off, and 86% had the right sign. So rev-vdW-DF2 missed our pass mark (0.2 eV and 25%, with differences under 50% off and 85% right in sign). RPBE met it. Trends between faces are barely tested. No measured case had a halogen, a precursor or a large ligand, or was on Mo or a silicide.", "In all 26 whole reactions that were checked against tabulated enthalpies (of metal halides, carbonyls and RuO₄), all four methods put the way from the gaseous precursor to the film too far uphill, by a mean 1.6 to 1.9 eV a molecule (47% to 57% of the mean size). Their spread doesn't show this error, and how it's shared among the steps is unknown.", "A random 162 steps were searched again on PET-MAD alone, about three times as hard and from another seed. In rev-vdW-DF2 its top was over 0.1 eV lower (about 14% of a typical barrier) in 24, and that much higher in 11. Only 10 of the lower ones were converged saddles that lead to the products, and those were at most 0.5 eV lower.", "As a test of the program alone, VASP made r²SCAN+rVV10 single points on the same structures for 1099 steps of smaller fragments without spin. Its barriers differed from our DFT code's by a mean 0.004 eV (0.6% of their mean size), and by at most 0.03."], "outcome": "The top is a saddle that was converged on DFT's forces, with a negative curvature along its mode. DFT relaxations from its two sides gave the structures before and after it. Those could stop at 0.05 eV/Å, so either may be a shelf and no true minimum.", "top_above_the_reactants_eV": {"rev-vdW-DF2": 0.06, "r²SCAN+rVV10": 0.06, "optB88-vdW": 0.09, "RPBE": 0.11, "range": "0.05 eV, of values near zero (0.03 eV without RPBE)"}, "top_above_the_free_molecule_eV": {"rev-vdW-DF2": -3.04, "r²SCAN+rVV10": -3.63, "optB88-vdW": -2.91, "RPBE": 0.31, "range": "3.94 eV, 159% of their mean size (0.72 eV without RPBE)", "signs": "differ, but only by RPBE's"}, "reaction_energy_eV": {"rev-vdW-DF2": -1.2, "r²SCAN+rVV10": -1.36, "optB88-vdW": -1.04, "RPBE": -0.33, "range": "1.03 eV, 105% of their mean size (0.32 eV without RPBE)", "signs": "agree"}, "rates": {"about": "By transition-state theory, at kT/h over the highest in free energy of the top and the two sides, with no tunnelling, diffusion or count of equivalent paths. Where two fragments meet, a constant is per site, and is to be multiplied by both coverages. The adsorbate's atoms vibrate harmonically on a rigid slab, with imaginary modes and those under 50 cm⁻¹ raised to that, which understates the entropy of what is loosely bound.", "°C": [200, 300, 400], "forward": {"rev-vdW-DF2_zero_point_change_to_the_top_eV": -0.09, "rev-vdW-DF2_prefactor_over_the_top_at_300_°C_per_s": "7.6e+12", "log10_rate_constant_per_s": {"rev-vdW-DF2": [13.0, 13.1, 13.1], "r²SCAN+rVV10": [13.0, 13.1, 13.1], "optB88-vdW": [12.7, 12.8, 12.9], "RPBE": [12.5, 12.6, 12.7], "range": [0.5, 0.5, 0.4], "range_without_RPBE": [0.3, 0.3, 0.2]}}, "backward": {"rev-vdW-DF2_zero_point_change_to_the_top_eV": 0.05, "rev-vdW-DF2_prefactor_over_the_top_at_300_°C_per_s": "1.2e+14", "log10_rate_constant_per_s": {"rev-vdW-DF2": [0.1, 2.6, 4.3], "r²SCAN+rVV10": [-1.7, 1.2, 3.1], "optB88-vdW": [1.4, 3.7, 5.2], "RPBE": [8.9, 9.8, 10.5], "range": [10.6, 8.6, 7.4], "range_without_RPBE": [3.1, 2.5, 2.1]}}, "from_the_gas": {"about": "Of an ideal gas that is trapped at every collision, and then either leaves or takes this step, on 15 sites a nm².", "collisions_per_site_and_s_at_10_Pa": [4300.0, 3900.0, 3600.0], "log10_chance_per_collision": {"rev-vdW-DF2": [0.0, 0.0, 0.0], "r²SCAN+rVV10": [0.0, 0.0, 0.0], "optB88-vdW": [0.0, 0.0, 0.0], "RPBE": [-11.0, -10.7, -10.4], "range": [11.0, 10.7, 10.4], "range_without_RPBE": [0.0, 0.0, 0.0]}}}, "in_rev-vdW-DF2": {"apart": {"Ru(acac)2(CO)2*": "Ru to 1 Ru; C to 1 Ru (×3); H to 1 Ru; C to 1 Al and 1 Ru; O to 1 Al (×2); C to 1 Al and 2 Ru; O to 1 Al and 1 Ru", "Ru(CH3C(O)CHC(CH2)O)(acac)(CO)2*": "Ru to 1 Al and 2 Ru; C to 1 Ru (×6); O to 1 Al (×2); O to 2 Al and 1 Ru; C to 1 Al and 1 Ru; O to 1 Ru", "H*": "H to 2 Ru"}, "along_the_path": {"before": {"eV_against_the_top_on_the_structures_mesh": -0.06, "parting_C16–H17_Å": 1.2, "bonded": "Ru to 1 Ru; C to 1 Ru (×3); H to 1 Ru; C to 1 Al and 1 Ru; O to 1 Al (×2); C to 1 Al and 2 Ru; O to 1 Al and 1 Ru"}, "top": {"eV_against_the_top_on_the_structures_mesh": 0.0, "parting_C16–H17_Å": 1.45, "bonded": "Ru to 1 Ru; C to 1 Ru (×3); H to 1 Ru; C to 1 Al and 1 Ru; O to 1 Al (×2); C to 1 Al and 2 Ru; O to 1 Al and 1 Ru"}, "after": {"eV_against_the_top_on_the_structures_mesh": -0.45, "parting_C16–H17_Å": 2.3, "bonded": "Ru to 1 Ru; C to 1 Ru (×4); H to 1 Al and 2 Ru; O to 1 Al (×2); C to 1 Al and 2 Ru; O to 1 Al and 1 Ru"}}, "at_the_top": {"bonds_to_the_slab_Å": {"Ru1–Ru(s)": [2.92], "C16–Ru(s)": [2.28], "H17–Ru(s)": [1.7], "C20–Ru(s)": [2.24], "C20–Al(s)": [2.54], "O21–Al(s)": [1.89], "C22–Ru(s)": [2.19], "C24–Ru(s)": [2.22], "O29–Al(s)": [1.89], "C32–Ru(s)": [1.94, 2.15], "C32–Al(s)": [2.37], "O33–Al(s)": [1.93], "O33–Ru(s)": [2.32]}, "own_bonds_Å": {"C2–C6": 1.51, "Ru1–O7": 2.06, "C6–O7": 1.28, "C6–C8": 1.41, "C8–C10": 1.4, "C10–C11": 1.51, "Ru1–O15": 2.09, "C10–O15": 1.28, "C16–C20": 1.45, "Ru1–O21": 2.12, "C20–O21": 1.4, "C20–C22": 1.46, "C22–C24": 1.43, "C24–C25": 1.51, "Ru1–O29": 2.13, "C24–O29": 1.41, "Ru1–C30": 1.84, "C30–O31": 1.16, "Ru1–C32": 2.05, "C32–O33": 1.33}, "bader_charge_e": -2.22, "bader_charges_e": {"Ru1": 1.23, "C2": 0.02, "C6": 0.75, "O7": -1.06, "C8": -0.06, "C10": 0.75, "C11": 0.02, "O15": -1.09, "C16": -0.09, "C20": 0.4, "O21": -1.25, "C22": -0.09, "C24": 0.39, "C25": 0.03, "O29": -1.22, "C30": 0.93, "O31": -1.13, "C32": 0.15, "O33": -1.21}, "work_function_eV": {"clean": 4.91, "with_it": 4.14}, "d_band_centre_of_the_bonded_atoms_when_clean_eV": -0.83, "largest_move_of_a_slab_atom_Å": 0.31, "wavenumbers_cm-1": "781i 23 46 54 59 65 81 87 90 109 119 124 156 181 190 195 203 222 238 247 248 263 281 309 331 334 348 370 384 390 400 416 427 434 448 475 497 521 540 546 560 573 596 609 646 667 681 689 763 780 837 862 887 929 935 961 992 1001 1007 1015 1019 1033 1062 1085 1149 1183 1201 1235 1255 1258 1341 1344 1346 1358 1395 1403 1415 1419 1420 1426 1439 1449 1510 1547 1731 1960 2621 2934 2944 2949 2998 3006 3010 3022 3034 3052 3054 3079 3115", "structure_Å": "Ru1 0.00 0.00 2.73; C2 2.38 2.80 4.97; H3 1.62 3.58 5.12; H4 3.03 2.74 5.85; H5 2.98 3.10 4.10; C6 1.71 1.49 4.66; O7 0.80 1.59 3.76; C8 2.10 0.32 5.33; H9 2.88 0.42 6.08; C10 1.53 -0.95 5.15; C11 1.97 -2.10 6.02; H12 2.72 -1.80 6.76; H13 1.09 -2.52 6.54; H14 2.38 -2.90 5.38; O15 0.63 -1.24 4.29; C16 4.04 -1.13 2.51; H17 5.05 -0.76 1.53; H18 4.54 -1.95 3.04; H19 4.14 -0.16 3.02; C20 2.71 -1.39 2.00; O21 1.89 -0.28 1.82; C22 2.04 -2.68 2.14; H23 2.62 -3.47 2.62; C24 0.63 -2.94 2.04; C25 0.06 -4.16 2.71; H26 -0.39 -3.87 3.68; H27 -0.80 -4.61 2.13; H28 0.81 -4.95 2.87; O29 -0.36 -1.94 1.92; C30 -1.70 0.30 3.35; O31 -2.78 0.49 3.74; C32 -0.10 1.55 1.39; O33 -0.11 2.85 1.63; Ru(s) -0.98 0.49 0.02; Ru(s) 4.08 -1.31 0.24; Al(s) 1.54 -0.42 -0.03; Ru(s) 1.57 -3.14 0.04; Al(s) -0.96 -2.10 0.14; Al(s) -1.10 3.20 0.02; Ru(s) 1.43 2.18 0.03"}}, "notes": ["Ru(acac)2(CO)2* is taken as it lands from the gas, with no full bond from its Ru to the slab. A form with one may be much lower, and may be the one in which it lands on another face.", "Whatever has over nine atoms other than H is in a wider cell than the rest. Each energy is taken against its own cell's clean slab.", "In RPBE the reactant lies above the free molecule at this structure, so that method's rates here mean little."], "run_times": ["a search for a fragment's poses with the learned potential PET-MAD (145 atoms): 2,619 s on 16 vCPUs (Intel Xeon).", "a search for a step's saddles with the learned potential PET-MAD (145 atoms): 1,833 s on 16 vCPUs (Intel Xeon).", "rev-vdW-DF2 search for a saddle and its ends in our DFT code, with the learned potential PET-MAD choosing the steps, 2 runs (145 atoms): 1,596 to 1,738 s each on 16 vCPUs (AMD EPYC, Intel Xeon).", "rev-vdW-DF2 relaxation of a slab in our DFT code (112 atoms): 59 s on 16 vCPUs (Intel Xeon).", "rev-vdW-DF2 single point on a slab in our DFT code, with a search for lower electronic states, 3 runs (112 to 145 atoms): 66 to 1,307 s each on 16 vCPUs (AMD EPYC, Intel Xeon).", "r²SCAN+rVV10 single point on a slab in our DFT code, with a search for lower electronic states, 2 runs (112 to 145 atoms): 235 to 296 s each on 16 vCPUs (AMD EPYC).", "optB88-vdW single point on a slab in our DFT code, with a search for lower electronic states, 2 runs (112 to 145 atoms): 121 to 145 s each on 16 vCPUs (AMD EPYC, Intel Xeon).", "RPBE single point on a slab in our DFT code, with a search for lower electronic states, 2 runs (112 to 145 atoms): 84 to 104 s each on 16 vCPUs (Intel Xeon).", "searches for saddles and their ends with a learned potential, and not DFT (145 atoms): 28 s on one shared H100.", "rev-vdW-DF2 force constants of an adsorbate by finite differences in our DFT code, 6 runs (145 atoms): 1,251 to 3,453 s each on 16 vCPUs (AMD EPYC, Intel Xeon)."]}